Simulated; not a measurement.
{"formula": "HgMnTeO6", "space_group": "P312", "property": "orbital make-up of the electronic states", "method": {"name": "r²SCAN+U (U = 1.7 eV on Mn), with Löwdin's projections of the states", "program": "our DFT code", "known_error": "In our tests on eleven compounds of Cr to Ni, VASP's U, which acts on other orbitals than our DFT code's, gave the d states 1 to 9 points more of the valence edge, in one made the lowest empty state another band's, and moved the d states' centre up by up to 0.4 eV and the anion's p down by up to 0.6 in the five where those were compared, while another choice of orbitals often changes a share by 10 to 60% of itself."}, "notes": ["Our DFT code projects the states on free atoms' orbitals, made orthogonal by Löwdin's method, and our own script averages over energy, so counts and shares are approximate.", "A shell's centre is the mean energy of the middle 80% of its filled states, over all its element's atoms, and its marks are the means around their 10% and 90% points. Its count includes its share of the bonds, so a formally empty shell has one too.", "What a shell has below the lowest energy that is counted, as in the 2s bands of N, O and F, is left out, so its count can be short.", "Energies are from the valence-band top, and states are counted down to −12 eV, or −17 for Hg 5d and Te 5s. A shell may have gaps between its marks, so its centre is a mean and needn't be a level. Weight in a distant band can pull a mark far out, and the centre too.", "The U lowers the filled states of the shell that it acts on and raises the empty ones, so these figures depend on its size.", "The shares of the highest filled and the lowest empty state are means over any states that are degenerate with them. Those within 0.3 eV can differ, since a flatter band nearby can outweigh that state.", "These states are calculated without spin–orbit coupling, which would split Hg 5d and Te 5p.", "The remaining notes are on the crystal's structure and ground state.", "In our tests on oxides, the gap in r²SCAN with a U missed measured ones by 0.5 eV on average, and was about as often too wide as too narrow.", "r²SCAN+U can choose the wrong magnetic order, or give one to a crystal that really has none."], "caution": "Some of these results are doubtful; see the notes after them.", "values": {"filled_shells": {"Hg 5d": {"electrons_per_atom": 9.9, "centre_eV": -4.47, "lower_mark_eV": -5.7, "upper_mark_eV": -2.0}, "Mn 3d": {"electrons_per_atom": 4.8, "centre_eV": -3.85, "lower_mark_eV": -6.1, "upper_mark_eV": -1.2}, "Te 5s": {"electrons_per_atom": 0.7, "centre_eV": -9.62, "lower_mark_eV": -9.9, "upper_mark_eV": -7.2}, "Te 5p": {"electrons_per_atom": 1.2, "centre_eV": -5.53, "lower_mark_eV": -6.5, "upper_mark_eV": -2.9}, "O 2p": {"electrons_per_atom": 5.0, "centre_eV": -2.86, "lower_mark_eV": -6.0, "upper_mark_eV": -0.7}}, "shares_within_0.3_eV_of_the_valence_band_top_percent": {"O 2p": 74, "Hg 5d": 15, "Mn 3d": 8, "Te 5p": 1, "the rest": 3}, "shares_within_0.3_eV_of_the_conduction_band_bottom_percent": {"O 2p": 23, "Mn 3d": 23, "Te 5s": 13, "Te 5p": 1, "the rest": 41}, "shares_of_the_highest_filled_state_percent": {"O 2p": 78, "Hg 5d": 20, "the rest": 2}, "shares_of_the_lowest_empty_state_percent": {"Te 5s": 17, "O 2p": 17, "Mn 3d": 13, "the rest": 53}, "other_spins_edge_below_the_valence_band_top_eV": 0.05, "other_spins_edge_above_the_conduction_band_bottom_eV": 0.17, "top_and_bottom_have_opposite_spins": true}, "structure": {"cell": {"a": 5.083, "c": 4.961}, "sites": [["Hg", "1a", 0, 0, 0], ["Mn", "1d", "1/3", "2/3", 0.5], ["Te", "1f", "2/3", "1/3", 0.5], ["O", "6l", 0.0038, 0.3755, 0.7126]], "relaxed_in": "r²SCAN+U (U = 1.7 eV on Mn)", "starting_structure": "a calculated one from the Alexandria database"}, "ground_state": {"method": "r²SCAN+U", "program": "our DFT code", "energy_above_hull_meV_per_atom": 0, "magnetic_order": "ferromagnetic"}, "notes_on_the_results": {"notes": ["The rest of the states lies in shells that aren't named, such as most elements' outer s, or in no orbital, as between the atoms. At the conduction-band bottom it is so large that the named shells are a poor description. Most metals' empty p shells aren't projected on, so their neighbours' counts and shares take in part of that weight."]}, "run_times": {"this_property": ["Our DFT code, r²SCAN+U single point with density of states (9 atoms, 180 k-points, 1,859-point k-mesh for the density of states, spin-polarised): 21 s on 16 vCPUs (AMD EPYC)."]}}